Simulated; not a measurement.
{"formula": "La3GeTe2", "space_group": "Immm", "property": "orbital make-up of the electronic states", "method": {"name": "r²SCAN+rVV10, with Löwdin's projections of the states", "program": "our DFT code", "known_error": "In our tests on 61 crystals, our DFT code and VASP agreed within 0.05 eV on a centre and 1 point on a share nine times in ten, but another choice of orbitals often changes a share by 10 to 60% of itself, and typically moves a centre by 0.1 eV, or by 0.3 for an early metal's d and 0.7 for a metal's p."}, "notes": ["Our DFT code projects the states on free atoms' orbitals, made orthogonal by Löwdin's method, and our own script averages over energy, so counts and shares are approximate.", "A shell's centre is the mean energy of the middle 80% of its filled states, over all its element's atoms, and its marks are the means around their 10% and 90% points. Its count includes its share of the bonds, so a formally empty shell has one too.", "Energies are from the Fermi level, and states are counted down to −12 eV, or −17 for La 5d, Ge 4s, Ge 4p, Te 5s and Te 5p. A shell may have gaps between its marks, so its centre is a mean and needn't be a level. Weight in a distant band can pull a mark far out, and the centre too.", "Densities of states are of both spins, and are converged to about 5%, except beside narrow peaks and in dips. Those at the Fermi level are averaged over about 0.1 eV, so beside a steep edge they take in its tail.", "The rest of the states lies in shells that aren't named, such as most elements' outer s, or in no orbital, as between the atoms. Most metals' empty p shells aren't projected on, so their neighbours' counts and shares take in part of that weight.", "The d shell of La is wide enough to take in part of the neighbours' states, so its weight in the filled states and at the Fermi level can be too high.", "The f shell of La is empty in the free atom, so its count is mixed in from other states, and its weight in the filled states and at the Fermi level depends much on the projection.", "These states are calculated without spin–orbit coupling, which would split Te 5p."], "values": {"filled_shells": {"La 5d": {"electrons_per_atom": 2.1, "centre_eV": null, "lower_mark_eV": null, "upper_mark_eV": -0.6}, "La 4f": {"electrons_per_atom": 0.2, "centre_eV": -2.01, "lower_mark_eV": -4.6, "upper_mark_eV": -0.3}, "Ge 4s": {"electrons_per_atom": 1.4, "centre_eV": -7.7, "lower_mark_eV": -7.9, "upper_mark_eV": -7.2}, "Ge 4p": {"electrons_per_atom": 3.1, "centre_eV": -1.44, "lower_mark_eV": -2.2, "upper_mark_eV": -1.0}, "Te 5s": {"electrons_per_atom": 1.6, "centre_eV": -11.97, "lower_mark_eV": -12.2, "upper_mark_eV": -11.8}, "Te 5p": {"electrons_per_atom": 4.4, "centre_eV": -3.71, "lower_mark_eV": -4.5, "upper_mark_eV": -2.9}}, "states_at_the_fermi_level_per_eV_per_atom": 0.36, "mean_states_per_eV_per_atom_in_ranges_from_the_fermi_level": {"−1.5 to 0 eV": 0.51, "−0.3 to 0 eV": 0.3, "0 to 0.3 eV": 0.45, "0 to 1.5 eV": 1.0}, "shares_at_the_fermi_level_percent": {"La 5d": 73, "La 4f": 11, "Ge 4p": 6, "Te 5p": 5, "the rest": 4}, "states_at_the_fermi_level_per_eV_per_atom_of_its_element": {"La 5d": 0.53, "La 4f": 0.083, "Ge 4s": 0.002, "Ge 4p": 0.13, "Te 5s": 0.002, "Te 5p": 0.054}}, "structure": {"cell": {"a": 4.501, "b": 6.39, "c": 13.713}, "sites": [["La", "2a", 0, 0, 0], ["La", "4i", 0, 0, 0.349], ["Ge", "2d", 0.5, 0, 0.5], ["Te", "4j", 0.5, 0, 0.1715]], "relaxed_in": "r²SCAN+rVV10", "starting_structure": "a calculated one, made by putting other elements into a structure from the Materials Project or the Crystallography Open Database and relaxing it with the learned potential PET-OMat"}, "ground_state": {"method": "r²SCAN+rVV10", "program": "our DFT code", "energy_above_hull_meV_per_atom": 14, "magnetic_order": "none"}, "notes_on_the_results": {"notes": ["Part of La 5d lies far down, among the s bands, which pull its lower mark down to −7.7 eV, and can pull its centre too, which comes out at −2.70 eV, so neither is given as a value.", "Within 1.5 eV of the Fermi level the density of states, per eV and atom and averaged over about 0.1 eV, is highest (4.21) at the upper end of that range. Within 1.5 eV of the Fermi level it is lowest (0.092) at −0.75 eV.", "The remaining notes are on the crystal's structure and ground state.", "The crystal lies 14 meV per atom above another structure of this formula, one from Alexandria in space group Fddd."]}, "run_times": {"this_property": ["Our DFT code, r²SCAN+rVV10 single point with density of states (6 atoms, 8×8×8 k-mesh, 15×15×15 k-mesh for the density of states): 36 s on 16 vCPUs (AMD EPYC)."]}}